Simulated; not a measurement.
{"formula": "NiPt2Te4", "space_group": "C2/m", "property": "optical response and colour of a metal", "method": {"name": "r²SCAN", "program": "dft", "known_error": "In our tests on 21 metals, its reflectance near 633 nm missed the measured one by 4 percentage points in the median, but by 19 to 28 in copper, TiN and AuAl₂, and in an earlier test by 38 in VN."}, "notes": ["The spectrum is that of independent particles, without local fields or spin–orbit coupling. The free electrons' damping isn't calculated, but taken as 0.1 eV. The transitions between bands are smeared by 0.1 eV, and their lifetimes, which would smooth peaks and dips, are left out.", "A reflectance is a flat surface's at normal incidence, and the colour is that of its mirror reflection in daylight. They and ε are means over polarisations. The film is free-standing and has that mean ε, and the sunlight is AM1.5G. The sphere is far smaller than the wavelength, and a value for a range is a mean over photon energy.", "The lowest plasmon is taken as the first energy at which ε₁ rises through zero with an ε₂ under 2, or under 5 if that zero is sharp. The strongest peak of energy loss can lie far higher. Over 8 eV ε₁ often grazes zero, so the plasmon can be many eV wide, and another zero could have counted. Its energy hasn't been tested against measurement."], "structure": {"cell": {"a": 12.909, "b": 4.126, "c": 7.012, "beta": 122.54}, "sites": [["Ni", "2a", 0, 0, 0], ["Pt", "4i", 0.2549, 0, 0.2455], ["Te", "4i", 0.1182, 0, 0.7836], ["Te", "4i", 0.3752, 0, 0.7113]], "relaxed_in": "r²SCAN", "starting_structure": "a calculated one from the Alexandria database"}, "values": {"unscreened_plasma_energy_of_free_electrons_eV": 3.78, "least_unscreened_plasma_energy_over_polarisations_eV": 3.49, "polarisation_of_plasmon_and_onset": "in the direction in which the crystal conducts best", "lowest_plasmon_eV": 19.05, "interband_onset_eV": null, "reflectance_percent": {"450 nm": 50, "550 nm": 59, "633 nm": 65, "650 nm": 66}, "permittivity_at_633_nm": {"ε1": -9.6, "ε2": 17}, "interband_ε2": {"0.5 eV": 116, "0.75 eV": 77, "1 eV": 53, "1.25 eV": 33, "1.5 eV": 25, "2 eV": 16, "3 eV": 11, "5 eV": 7.4}, "plasmonic_quality_−ε1/ε2_at_633_nm": 0.58, "colour_CIELAB": {"L*": 81, "a*": 2, "b*": 9, "C*": 9}, "sunlight_absorbed_by_an_opaque_piece_percent": 34, "daylight_through_a_10_nm_film_percent": 30, "width_of_hyperbolic_range_eV": 0.0, "absorption_of_a_small_sphere_in_water_um2_per_um3": {"400 to 700 nm": 21, "700 to 1350 nm": 4.0}, "mean_interband_ε2_from_800_to_2500_nm": 56}, "ground_state": {"method": "r²SCAN", "program": "dft", "energy_above_hull_meV_per_atom": 104, "magnetic_order": "none"}, "notes_on_the_results": {"notes": ["The free electrons' plasma energy is 3.78 eV (4.2 at 46° from c, 3.6 at 13° from a and 3.5 along b). The plasmon is given for light polarised in the direction in which the crystal conducts best. That polarisation's ε₁ first rises through zero at 4.30 eV, but with an ε₂ of 7.1 that is too damped to count as a plasmon. The lowest zero that is sharp, or has little loss, is the plasmon at 19.05 eV.", "For light polarised in the direction in which the crystal conducts best, the ε₂ of the transitions between bands is already over 1 at 0.3 eV, the lowest energy that is looked at, so no onset is given. A clear window, in which it stays under 1 just above the plasmon, is looked for only where the plasmon lies under 5 eV.", "At 633 nm, depending on the polarisation, the reflectance runs from 63 to 69%, a contrast of 6 points.", "The absorption of a small sphere of it in water has no strong, clear peak between 0.5 and 5 eV, but rises to 62 μm² per μm³ by 5 eV. The sphere's plasmon needs ε₁ near −3.5 and a small ε₂.", "From 3.98 eV to 4.87 eV, ε₁ is negative for one polarisation and positive for another, and that is the widest of several such stretches. But to count as hyperbolic it has to be larger in size than ε₂ in both, and no such range is 0.05 eV wide. Within that stretch it comes nearest at 4.20 eV, where ε is −1.2 + 7.1i at 10° from c and 1.2 + 6.8i at 22° from a."]}, "run_times": {"this_property": ["r²SCAN single point with independent-particle optics (7 atoms, 384 k-points, 96-point k-mesh for the optics, 121 bands, k·p interpolation between the k-points): 2.8 min on 4 vCPUs (Intel Xeon)."]}}